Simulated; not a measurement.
{"formula": "Fr3TlAs2", "space_group": "Ibam", "property": "electric field gradients and quadrupole couplings", "method": {"name": "r²SCAN+rVV10", "program": "dft", "known_error": "In our tests on 74 crystals, 83 quadrupole couplings of various elements lay typically 10% from the measured ones, and within 25% four times in five, though small ones can be far off."}, "notes": ["The gradients are for atoms at rest. Vzz is the tensor's principal value of largest size. A coupling is the size of eQVzz/h, for the isotope's tabulated quadrupole moment Q (Stone, IAEA, INDC(NDS)-0833, 2021). A site's number counts its element's sites in the structure's order.", "Spin–orbit coupling is left out, which can move the gradients at and beside Tl. In our tests it moved some heavy elements' by next to nothing, and Bi's in Bi₂Se₃ by over half.", "We haven't compared a gradient at Fr1, Fr2 and Tl with measurement, so the known error doesn't cover it.", "The remaining notes are on the crystal's structure and ground state.", "Nearly all the compounds of Fr from which the hull is built are copies of like elements' compounds, so a missing competing phase is likelier than usual."], "caution": "The crystal's structure or ground state is in some doubt; see the notes after the results.", "values": {"sites": {"Fr1": {"Vzz_1e21_V_per_m2": -32.6, "asymmetry": 0.38}, "Fr2": {"Vzz_1e21_V_per_m2": -25.1, "asymmetry": 0.59}, "Tl": {"Vzz_1e21_V_per_m2": -3.09, "asymmetry": 0.61}, "As": {"Vzz_1e21_V_per_m2": -21.0, "asymmetry": 0.23, "Vzz_axis": "at 88° to its shortest bond (to Tl)", "isotope": "75As", "quadrupole_coupling_size_MHz": 158, "highest_NQR_line_MHz": 79.6}}}, "structure": {"cell": {"a": 8.56, "b": 15.99, "c": 7.443}, "sites": [["Fr", "4a", 0, 0, 0.25], ["Fr", "8j", 0.2157, 0.324, 0], ["Tl", "4b", 0.5, 0, 0.25], ["As", "8j", 0.1761, 0.5931, 0]], "relaxed_in": "r²SCAN+rVV10", "starting_structure": "a guess, made by putting other elements into another crystal's structure, with its cell estimated from like compounds, by learned potentials and a fit to DFT's volumes"}, "ground_state": {"method": "r²SCAN+rVV10", "program": "dft", "energy_above_hull_meV_per_atom": 21, "magnetic_order": "none"}, "notes_on_the_results": {"notes": ["By Löwdin's projections, As's p orbital along the axis of Vzz holds 1.68 electrons, and the two across it 1.27 each on average. These counts move charge from anions to cations, so they compare only between sites with like neighbours, and to about 0.03 electron. In our tests such counts followed large changes of a gradient, but not always those of about 10%.", "The remaining notes are on the crystal's structure and ground state.", "In r²SCAN+rVV10, a gap as narrow as this crystal's is often half the real one, or less."]}, "run_times": {"this_property": ["r²SCAN+rVV10 single point with electric field gradients (12 atoms, 75 k-points): 68 s on 4 vCPUs (Intel Xeon).", "r²SCAN+rVV10 single point (12 atoms, 75 k-points): 75 s on 4 vCPUs (Intel Xeon).", "Together these used 9.5 vCPU-minutes."]}}